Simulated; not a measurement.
{"formula": "LiB(OH)4", "space_group": "Pbca", "property": "orbital make-up of the electronic states", "method": {"name": "r²SCAN, with Löwdin's projections of the states", "program": "our DFT code", "known_error": "In our tests on 61 crystals, our DFT code and VASP agreed within 0.05 eV on a centre and 1 point on a share nine times in ten, but another choice of orbitals often changes a share by 10 to 60% of itself, and typically moves a centre by 0.1 eV, or by 0.3 for an early metal's d and 0.7 for a metal's p."}, "notes": ["Our DFT code projects the states on free atoms' orbitals, made orthogonal by Löwdin's method, and our own script averages over energy, so counts and shares are approximate.", "A shell's centre is the mean energy of the middle 80% of its filled states, over all its element's atoms, and its marks are the means around their 10% and 90% points. Its count includes its share of the bonds, so a formally empty shell has one too.", "What a shell has below the lowest energy that is counted, as in the 2s bands of N, O and F, is left out, so its count can be short.", "Energies are from the valence-band top, and states are counted down to −12 eV. A shell may have gaps between its marks, so its centre is a mean and needn't be a level. Weight in a distant band can pull a mark far out, and the centre too.", "The shares of the highest filled and the lowest empty state are means over any states that are degenerate with them. Those within 0.3 eV can differ, since a flatter band nearby can outweigh that state.", "The remaining notes are on the crystal's structure and ground state.", "The gap in r²SCAN is typically 20 to 30% too narrow, by our tests."], "caution": "Some of these results are doubtful; see the notes after them.", "values": {"filled_shells": {"H 1s": {"electrons_per_atom": 0.4, "centre_eV": -5.85, "lower_mark_eV": -7.6, "upper_mark_eV": -2.7}, "B 2p": {"electrons_per_atom": 1.1, "centre_eV": -5.21, "lower_mark_eV": -6.5, "upper_mark_eV": -2.6}, "O 2p": {"electrons_per_atom": 5.0, "centre_eV": -2.89, "lower_mark_eV": -6.7, "upper_mark_eV": -0.4}}, "shares_within_0.3_eV_of_the_valence_band_top_percent": {"O 2p": 98, "the rest": 1}, "shares_within_0.3_eV_of_the_conduction_band_bottom_percent": {"H 1s": 22, "O 2p": 5, "the rest": 73}, "shares_of_the_highest_filled_state_percent": {"O 2p": 99, "the rest": 1}, "shares_of_the_lowest_empty_state_percent": {"H 1s": 21, "O 2p": 3, "the rest": 76}}, "structure": {"cell": {"a": 7.851, "b": 8.479, "c": 9.143}, "sites": [["Li", "8c", 0.1295, 0.1259, 0.1982], ["H", "8c", -0.0128, 0.6141, 0.7551], ["H", "8c", 0.0797, 0.2157, 0.9264], ["H", "8c", 0.1048, 0.5343, 0.0871], ["H", "8c", 0.139, 0.6077, 0.4658], ["B", "8c", 0.1716, 0.6622, 0.9076], ["O", "8c", 0.0667, 0.6921, 0.429], ["O", "8c", 0.0738, 0.5578, 0.8123], ["O", "8c", 0.162, 0.2079, 0.8455], ["O", "8c", 0.2085, 0.5797, 0.0458]], "relaxed_in": "r²SCAN", "starting_structure": "a measured one from the Crystallography Open Database"}, "ground_state": {"method": "r²SCAN", "program": "our DFT code", "energy_above_hull_meV_per_atom": 0, "magnetic_order": "none"}, "notes_on_the_results": {"notes": ["The rest of the states lies in shells that aren't named, such as most elements' outer s, or in no orbital, as between the atoms. At the conduction-band bottom it is so large that the named shells are a poor description. Most metals' empty p shells aren't projected on, so their neighbours' counts and shares take in part of that weight."]}, "run_times": {"this_property": ["Our DFT code, r²SCAN single point with density of states (80 atoms, 36 k-points, 294-point k-mesh for the density of states): 72 s on 16 vCPUs (AMD EPYC)."]}}